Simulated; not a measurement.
{"title": "A matched pair for the selective deposition of Mo: MoF₆, with pyridine as the inhibitor, on TiN(100) and on Al₂O₃", "precursor": "MoF₆ [molybdenum hexafluoride]", "inhibitor": "pyridine", "co-reactant": "H₂ [hydrogen]", "series": ["Selective deposition: each precursor, after pyridine, on two surfaces. The first is bare TiN(100), and the second is amorphous Al₂O₃ with 7.2 OH per nm²", "Selective deposition: MoF₆ [molybdenum hexafluoride], after each inhibitor, on two surfaces. The first is bare TiN(100), and the second is amorphous Al₂O₃ with 7.2 OH per nm²"], "method": "Plane-wave PAW DFT, on periodic slabs. Learned potentials quenched any glass and proposed the poses and paths, and r²SCAN+rVV10 refined the lowest, so it gives the structures, bond lengths and charges. The other functionals' energies are single points on those structures, with hybrids only where the slab has a gap. A lower pose or path may exist, and only a few sorts of first reaction were searched. On a layer those were up to three sorts at what is left of the surface, and one attack on the inhibitor.", "known_errors": "Such calculations failed our test of whether they predict a measured selectivity. A kinetic rule, which we fixed beforehand, turned their energies into a call of growth on one surface, on the other, or with no selectivity. It was right for 22 of 50 published cases (44%), where always saying “no selectivity” is right for 25. Of the 25 selective cases it got 6 and had 3 backwards, and it called 9 of the other 25 selective. Where all the functionals agreed it was right for 19 of 38. On 24 further cases it got 11, as does that same guess. This tests the slabs, the energies and that rule together, and says nothing of any one energy's accuracy. The simpler comparisons of rates that are given here weren't tested themselves, and neither they nor the methods' agreement should be read as a forecast of whether or where a film grows. Each surface is one small, ideal patch, which is taken to stay as it is. A rate is that of the most reactive site that was found, however scarce, so a face with few such sites can seem as reactive as one with many. Steps, grain boundaries, dirt, later reactions, the precursor's decomposition in the gas and the growth of nuclei are left out, so a ratio of first steps' rates isn't a film's selectivity. This method's transition states missed our check against measurements: r²SCAN+rVV10 put 18 of 19, mostly of small molecules on silicon and metals, lower against the gas than experiments do, and was off by 0.38 eV on average (76% of their mean size, or 3.7 decades in a rate at 250 °C), and rev-vdW-DF2 by 0.30 eV (59%). A second check judged r²SCAN+rVV10's mean errors by pass marks that we fixed beforehand. Its measurements are mostly of small molecules, and its desorptions mostly of weakly bound ones, near 200 K. The 55 free-energy barriers to desorption from metals were 22% off, mostly too high, which passes, but is no better than guessing one value for all (rev-vdW-DF2 was 30% off, mostly too low, and misses). Without Au and Ag r²SCAN+rVV10's error is 32%, which would miss. The 31 on bare oxides and graphite were 18% off, which passes (rev-vdW-DF2 was 29% off, and misses). The 20 prefactors of desorption were 1.5 decades off, mostly too high, which only just passes, but is no better than guessing one value for all. The 16 free-energy barriers to a first reaction on metals were 26% off, mostly too low, which misses (rev-vdW-DF2 was 26% off, mostly too low, and misses). The 14 free-energy barriers to a layer's decomposition on metals were 51% off, mostly too high, which misses, and is no better than guessing one value for all (rev-vdW-DF2 was 50% off, and misses). The worst was four times too high, in a perfect layer that left its fragments no free site, and 3 more layers gave no value. The 10 chances that a precursor reacts at a collision were 4.2 decades off, too high in 8, which misses, and is no better than guessing one value for all (rev-vdW-DF2 was 4.0 decades off, too high in 8, and misses). About half of those references are our estimates from the dose that saturates a face, whereas the calculation is for its best site. The 12 chances that H₂ or CH₄ reacts at a collision with a metal were 1.6 decades off, too high in 12, which passes (rev-vdW-DF2 was 1.0 decades off, too high in 10, and passes). The 43 full layers' densities were 27% off, which misses. On metals the outcome was right for 42 of 43 molecules that react on heating, and 18 of 27 that leave whole, which misses. Another 5 of its slowest cases hadn't ended. No rate was checked for a precursor of Mo, Ru or Hf, on a native oxide, or for any precursor on a layer. The Al₂O₃ slab isn't in its lowest form. The values here count from the slab as it was prepared, unless they say otherwise.", "definitions": "Energies are electronic ones, in eV, with no zero-point term. A binding energy, a top and a reaction energy count from the surface and the molecule apart, and are negative where they lie lower. A reaction's top is its highest saddle, or what stands in for one, and its products may lie higher still. Its barrier is that top above the whole molecule's bound state, as it's given. No barrier was searched between that state and the gas or a path's start, so the desorption barrier is taken as the binding's size. A reaction's values are those of the site where its path was followed, and its product may lie lower at another. A table of the fastest reaction's rates takes each method's own fastest at each temperature. But on a layer each reaction's way in from the gas was followed too, and gives the top where it's the harder step. A layer's loss counts from the intact layer, with any co-reactant apart. It's that of one of the better-held molecules, so a weaker one may go sooner, and the last ones later. A method that has no value for it is given r²SCAN+rVV10's in the fates. Those and the uptakes are a freshly dosed layer's, before any co-reactant. A star marks what is bound to the surface, and ·H a molecule or ligand that has taken up a hydrogen.", "rates": {"about": "Rates are by transition-state theory, from each named method's energies on r²SCAN+rVV10's structures, with a value for each temperature. The spread is the range of the methods' logarithms. rev-vdW-DF2 and optB88-vdW are close kin, so their agreement shows little. Gases are ideal, with their translation, rigid rotation, symmetry number and spin. Calculated vibrations are r²SCAN+rVV10's harmonic ones, of the whole molecule and of the surface's light atoms that it engages. A small imaginary one counts as real, and any under 50 cm⁻¹ is raised to that. Vibrations from the clean face are r²SCAN+rVV10's harmonic ones for the same sort of state without the inhibitor, so they leave out any entropy that crowding takes. Estimated vibrations come from a rule of ours, which turns a gas's rigid motions into soft vibrations and is fitted to calculated ones, so their prefactors are only typical ones. On 919 calculated states, most of them outside that fit, it misses the free energy's thermal part by 12% on average (about 13-fold in a rate at 280 °C), and by far more with bulky ligands, so it's shifted to match a like calculated state where there is one. Every site is taken to cover 0.2 nm², to match the calculated one, to ignore its neighbours and to trap each molecule that strikes it while it's empty. Desorption follows from that by detailed balance. “At once” marks a constant over kT/h, about 10¹³ s⁻¹, where this theory fails and no spread is given. A reaction's rate is how fast an unreacted site is converted for good, if that were its only reaction. A product can fall back until its by-product leaves, or until a further step uses it up, which is assumed to take a second. Only the time that a site spends unreacted is counted, so a rate can exceed that step's. A layer's group that leaves as a molecule counts as lost only once it's in the gas. An H atom that splits off an arriving molecule on a metal is assumed not to return. The rate includes the wait for a molecule, so it can't exceed the collisions, and methods that all reach that limit may still differ on the barrier. Tunnelling, other conformers and a weakly bound molecule's free gliding are left out, so the spread isn't the whole error. These are single steps on an ideal face, and not rates of growth.", "celsius": [250, 400, 550], "pressures_Pa": {"inhibitor": 100, "co-reactant": 100}}, "surfaces": {"TiN(100)": {"is": "bare TiN(100)", "work_function_eV": {"r²SCAN+rVV10": 2.79}}, "Al₂O₃": {"is": "amorphous Al₂O₃ with 7.2 OH per nm²", "note": "This is one patch of 1.1 nm² of one glass, whose sites differ from each other and from other patches'.", "slab's_band_edges_from_the_vacuum_eV": {"r²SCAN+rVV10": {"highest_filled": -6.72, "lowest_empty": -2.14}, "HSE06-D3(BJ)": {"highest_filled": -7.6, "lowest_empty": -1.92}}}}, "precursor_on_the_clean_surfaces": {"TiN(100)": {"cell": "1.16 nm², 104 atoms before the gas, 3×3 k-points and 570 eV", "whole_molecule": {"held_by": "4 bonds between its F and the face's Ti and 1 bond between its Mo and the face's N", "shortest_distances_Å": {"its F to the face's Ti": 1.97, "its Mo to the face's N": 2.38}, "its_most_stretched_bond": "Mo–F, by 14%", "bader_charge_of_the_bound_molecule_e": -1.62, "binding_energy_eV": {"r²SCAN+rVV10": -5.4, "rev-vdW-DF2": -4.06, "optB88-vdW": -4.42, "spread": "1.34 eV (25%)"}, "vibrations": "calculated", "desorption": {"log10_prefactor_per_second_at_400_C": 17.2, "log10_rate_constant_per_second": {"r²SCAN+rVV10": [-33.7, -22.3, -15.2], "rev-vdW-DF2": [-20.8, -12.3, -7.0], "optB88-vdW": [-24.2, -15.0, -9.1], "spread": [12.9, 8.2]}}}, "fastest_reaction_by_r²SCAN+rVV10_at_400_C": {"equation": "MoF₆ → MoF₅* + F*", "sort": "scission of its Mo–F bond", "lengths_at_its_top_Å": {"Mo–F, parting": 2.56}, "bader_charge_of_the_gas's_atoms_at_its_end_e": -2.02, "vibrations": "calculated", "log10_prefactor_per_second_at_400_C": 12.6}}}, "inhibitor_on_the_clean_surfaces": {"TiN(100)": {"cell": "1.16 nm², 104 atoms before the gas, 3×3 k-points and 510 eV", "whole_molecule": {"held_by": "1 bond between its N and the face's Ti and 1 bond between its C and the face's Ti", "shortest_distances_Å": {"its N to the face's Ti": 2.06, "its C to the face's Ti": 2.26}, "its_most_stretched_bond": "C–C, by 6%", "bader_charge_of_the_bound_molecule_e": -1.06, "binding_energy_eV": {"r²SCAN+rVV10": -1.34, "rev-vdW-DF2": -0.94, "optB88-vdW": -1.07, "spread": "0.40 eV (30%)"}, "vibrations": "calculated", "desorption": {"log10_prefactor_per_second_at_400_C": 17.9, "log10_rate_constant_per_second": {"r²SCAN+rVV10": [5.6, 10.1], "rev-vdW-DF2": [9.5, 11.4, 12.5], "optB88-vdW": [8.2, 10.4, 11.7]}}}, "fastest_reaction_by_r²SCAN+rVV10_at_400_C": {"equation": "pyridine → C₅H₄N* + H*, by C–H scission, on the face's metal atoms", "doubts": ["Some of these results are doubtful; see the notes after them."], "sort": "scission of one of its C–H bonds on the face's metal atoms", "lengths_at_its_top_Å": {"C–H, parting": 1.75}, "bader_charge_of_the_gas's_atoms_at_its_end_e": -1.12, "vibrations": "calculated", "log10_prefactor_per_second_at_400_C": 14.3, "notes_on_the_results": {"doubts": ["By r²SCAN+rVV10 at 400 °C its H could return within a second, so its rate holds only if that H is carried off."]}}, "other_reactions": [{"equation": "pyridine → C₅H₄N* + H*, by C–H scission, with the H going to the face's N", "notes_on_the_results": {"doubts": ["At 400 °C its product mostly falls back."]}}]}, "Al₂O₃": {"cell": "1.11 nm², 111 atoms before the gas, 1×1 k-points and 540 eV", "doubts": ["Some of these results are doubtful; see the notes after them."], "whole_molecule": {"held_by": "1 bond between its N and the face's Al", "shortest_distances_Å": {"its N to the face's Al": 2.04}, "bader_charge_of_the_bound_molecule_e": 0.01, "binding_energy_eV": {"r²SCAN+rVV10": -1.47, "rev-vdW-DF2": -1.34, "optB88-vdW": -1.48, "HSE06-D3(BJ)": -1.47, "ωB97M-V": -1.49, "spread": "0.15 eV (10%)"}, "vibrations": "calculated", "desorption": {"log10_prefactor_per_second_at_400_C": 16.8, "log10_rate_constant_per_second": {"r²SCAN+rVV10": [4.3, 7.1, 8.9], "rev-vdW-DF2": [5.6, 8.1, 9.7], "optB88-vdW": [4.2, 7.0, 8.8], "HSE06-D3(BJ)": [4.3, 7.1, 8.9], "ωB97M-V": [4.1, 6.9, 8.7], "spread": [1.5, 1.2, 1.0]}}}, "reactions": "None was found, of the sorts that are searched.", "notes_on_the_results": {"doubts": ["One of the face's protons moved to, or well towards, another atom under the bound molecule. The binding includes that, and no barrier to it was searched for."]}}}, "inhibitor_layers": {"TiN(100)": {"form": "a layer of C₅H₄N from pyridine, held by C–Ti and N–Ti bonds (pyridine → C₅H₄N* + ½ H₂)", "doubts": ["Some of these results are doubtful; see the notes after them."], "molecules_in_the_cell": 8, "molecules_per_nm2": 4.5, "height_Å": 5.4, "bonds_to_the_face": {"C–Ti": {"for_each_molecule": 1.0, "mean_Å": 2.22}, "N–Ti": {"for_each_molecule": 1.0, "mean_Å": 2.19}}, "share_of_the_face_hidden_from_above": 0.89, "widest_opening_from_above_Å": 1.6, "widest_opening_with_one_missing_Å": 2.1, "energy_of_adding_the_first_eV": {"r²SCAN+rVV10": -0.8, "rev-vdW-DF2": -0.61, "optB88-vdW": -0.74, "spread": "0.19 eV (24%)"}, "loss_by_H₂": {"equation": "C₅H₄N* + H₂ → pyridine + H*", "reaction_energy_with_the_by_product_in_the_gas_eV": {"r²SCAN+rVV10": 0.79, "rev-vdW-DF2": 0.69, "optB88-vdW": 0.88, "spread": "0.19 eV (24%)"}, "vibrations": "calculated", "log10_rate_per_molecule_per_second": {"r²SCAN+rVV10": [-1.1, 0.0, 0.6], "rev-vdW-DF2": [-1.3, -0.2, 0.4], "optB88-vdW": [-1.7, -0.5, 0.2], "spread": [0.6, 0.5, 0.4]}}, "notes_on_the_results": {"doubts": ["The program warned of the cell with 1 molecule (density in vacuum).", "The program warned of the cell with 2 molecules (density in vacuum).", "The program warned of the cell with 3 molecules (density in vacuum).", "The program warned of the cell with 4 molecules (density in vacuum).", "The program warned of the cell with 5 molecules (density in vacuum).", "The program warned of the cell with 6 molecules (density in vacuum).", "The program warned of the cell with 7 molecules (density in vacuum).", "The program warned of the cell with 8 molecules (density in vacuum).", "The program warned of the cell with 9 molecules (density in vacuum).", "The program warned of the layer with a hole (density in vacuum)."]}}, "Al₂O₃": {"form": "a layer of whole pyridine molecules (pyridine → pyridine*)", "doubts": ["Some of these results are doubtful; see the notes after them."], "molecules_in_the_cell": 1, "molecules_per_nm2": 0.9, "height_Å": 4.3, "bonds_to_the_face": {"N–Al": {"for_each_molecule": 1.0, "mean_Å": 2.04}}, "share_of_the_face_hidden_from_above": 0.2, "widest_opening_from_above_Å": 8.3, "face's_protons_left_in_the_cell": {"O–H": 8}, "energy_of_adding_the_first_eV": {"r²SCAN+rVV10": -1.46, "rev-vdW-DF2": -1.35, "optB88-vdW": -1.49, "HSE06-D3(BJ)": -1.44, "ωB97M-V": -1.48, "spread": "0.14 eV (10%)"}, "notes_on_the_results": {"doubts": ["The layer that we call full hides 20% of the face, not counting the face's own groups, and has an opening 8.3 Å wide. One more molecule can be added, and only our criterion on its energy stops the layer there."]}}}, "precursor_on_a_full_layer": {"TiN(100)": {"cell": "1.78 nm², with 240 atoms in the slab and its layer, 2×2 k-points and a cutoff of 570 eV", "doubts": ["Some of these results are doubtful; see the notes after them."], "whole_molecule": {"held_by": "the charge that it has traded with the surface, with no bond or hydrogen bond, going by distances", "shortest_distances_Å": {"its F to an inhibitor's H": 2.11}, "height_of_its_Mo_above_the_undisturbed_layer's_highest_heavy_atom_Å": 2.1, "bader_charge_of_the_bound_molecule_e": -1.0, "binding_energy_eV": {"r²SCAN+rVV10": -2.36, "rev-vdW-DF2": -1.89, "optB88-vdW": -2.17, "spread": "0.47 eV (20%)"}, "vibrations": "estimated", "desorption": {"log10_prefactor_per_second_at_400_C": 15.3, "log10_rate_constant_per_second": {"r²SCAN+rVV10": [-6.0, -1.2, 1.8], "rev-vdW-DF2": [-1.6, 2.2, 4.6], "optB88-vdW": [-4.2, 0.2, 2.9], "spread": [4.4, 3.4, 2.8]}}}, "note_on_the_rates": "They take the molecule to wait as the bound ion, whose coverage isn't known. An empty site's rate, which is an upper limit, has a log10 of 4.1 at 400 °C in r²SCAN+rVV10.", "notes_on_the_results": {"doubts": ["The bound precursor is partly or wholly an ion, with no bond to the face or the layer. Such ions repel, so this binding holds only for about one to a cell, and doesn't show that they would fill the sites. No hybrid checked that transfer of charge, which semilocal functionals tend to overstate."]}}, "Al₂O₃": "It wasn't calculated, since this layer isn't shown to stay at any of these temperatures, by any of the methods."}, "precursor_on_a_layer_with_one_molecule_missing": {"Al₂O₃": "It wasn't calculated, since this layer isn't shown to stay at any of these temperatures, by any of the methods."}, "comparison": {"about": "These are calculated steps on ideal slabs, and no forecast of whether or where a film grows, even where the methods agree. A rule that we built on such steps called 22 of 50 published cases of selective deposition rightly (44%), where always saying “no selectivity” gets 25. What follows comes from the same states as the rates above. The precursor's uptake is how often an empty site gains it for at least a second. Where the bound molecule stays that long, every collision is assumed to count, less any that a calculated saddle before that state turns back. Otherwise it's the collisions times the chance of its likeliest reaction that leaves its central atom there. It has a range where a product can fall back or carry that atom off, or where the whole molecule, if it ignored its neighbours, would fill most sites but leaves within a second, as the further step that uses that state up takes a second or no time. Where r²SCAN+rVV10 has a by-product leave within that second, its calculated exit is the further step, and gives no range. By our own criterion the inhibitor stays where a lone molecule takes the layer's form within 100 s at 100 Pa, and then can't return to the gas within a second. A form that loses an H to a metal, or an acidic one to a bare metallic nitride's N or a metal's adsorbed O (whose hop to the metal is assumed), stays instead unless it's over 0.2 eV uphill in free energy, with that H adsorbed or gone as H₂ at 0.1 Pa, and always where we lack the H's energy. The layer is then taken to be complete, unless heat removes one of its molecules, or takes one over the top of a scission on a metal (other than a β hydrogen's), within a second, which may only thin it, and the precursor then has no rate. Nor has it where a form that wouldn't last crosses such a top, or loses one of two fragments other than H, sooner than it returns to the gas. Otherwise, where no form stays the surface is taken to be clean, though a few molecules may still break there, and where only another form does, whose layer wasn't calculated, the precursor has no rate. A layer is full by our own cut-off on what a further molecule gains, and a missing molecule's site is as it was before the inhibitor came. Further bonds, cross-links and reactions of a molecule's leftover ligands are left out, and only a few sorts of loss were searched. A form that has given off a by-product is assumed not to return, though on a hydroxylated oxide it might, by taking a neighbouring OH's proton.", "the_inhibitor's_fate": {"TiN(100)": {"note": "These leave out its decomposition, which has no calculated rate.", "r²SCAN+rVV10": ["stays unless it decomposes", "stays unless it decomposes", "stays but may not fill its layer"], "rev-vdW-DF2": ["stays unless it decomposes", "stays but may not fill its layer", "stays only if its by-product can't return"], "optB88-vdW": ["stays unless it decomposes", "stays unless it decomposes", "stays but may not fill its layer"]}, "Al₂O₃": {"r²SCAN+rVV10": ["doesn't stay", "doesn't stay", "doesn't stay"], "rev-vdW-DF2": ["doesn't stay", "doesn't stay", "doesn't stay"], "optB88-vdW": ["doesn't stay", "doesn't stay", "doesn't stay"], "HSE06-D3(BJ)": ["doesn't stay", "doesn't stay", "doesn't stay"], "ωB97M-V": ["doesn't stay", "doesn't stay", "doesn't stay"]}}, "log10_of_the_precursor's_uptake_on_TiN(100)_over_that_on_Al₂O₃": {"without the inhibitor": {"r²SCAN+rVV10": [0.0, 0.0, 0.3], "rev-vdW-DF2": [1.1, 2.0, 2.7], "optB88-vdW": [0.1, 0.7, 1.5], "spread": [1.1, 2.0, 2.4]}}, "at_400_C": {"the inhibitor": "By r²SCAN+rVV10, on TiN(100) the inhibitor stays unless it decomposes, and on Al₂O₃ it doesn't stay. On TiN(100) the layer's form lasts only if the H that it loses is carried off. On TiN(100) H₂ removes a better-held molecule of the layer in about 10^0 s (C₅H₄N* + H₂ → pyridine + H*, +0.8 eV). What that leaves can differ from the calculated gap. On TiN(100) no rate is given for the layer's loss by heat.", "without the inhibitor": "By r²SCAN+rVV10, on TiN(100) the precursor binds by 5.4 eV and stays, and is assumed to be taken up at every collision, which is an upper limit, as any barrier on its way in is left out. On Al₂O₃ the precursor is taken up by reacting (MoF₆ → MoF₅* + F*, with one of the face's O pulled off it and onto the Mo in the product's settled form, so that the unit has no bond to the face), at very roughly 10^4 s⁻¹. On Al₂O₃ the top is approximate, so the rate is rough. On Al₂O₃ part of that reaction's way has no calculated top, so the rate may be too high. Its calculated uptake is within tenfold on the two by r²SCAN+rVV10 and optB88-vdW, but at least tenfold faster on TiN(100) by rev-vdW-DF2. It's over 1 s⁻¹ on both by all 3 methods."}}, "run_times": {"about": "Measured hours of all the calculations that this pair draws on, most of which other records share. A card is a GPU.", "programs": ["dft", "dft", "PET-MAD-S 1.6.0", "dft-python", "simple-dftd3 1.7"], "r²SCAN+rVV10": {"core_hours": 1693.23}, "rev-vdW-DF2": {"core_hours": 166.68}, "optB88-vdW": {"core_hours": 195.21}, "HSE06-D3(BJ)": {"core_hours": 5.47, "card_hours": 0.07}, "ωB97M-V": {"core_hours": 12.9, "card_hours": 0.09}, "searches, and other runs": {"core_hours": 551.34, "card_hours": 0.27}}}